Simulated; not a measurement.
{"formula": "Ta4Nb3Fe", "space_group": "P4/mmm", "property": "magnetocrystalline anisotropy and orbital moments", "method": {"name": "r²SCAN with spin–orbit coupling, in the projected form, by second variation, summed by tetrahedra", "program": "dft", "known_error": "On 20 ferromagnetic metals in our tests, given their measured structures and orders, it had the measured easy direction for 16 and the anisotropy constant within a factor of two for 10, but another order can reverse its sign. r²SCAN has no unique form for spins that can tilt. On 60 random magnets with small cells, in the DFT code but with smearing, older PAW data and coarser k-meshes, the spin–orbit part in its multicollinear form, which we trust less, differed from the projected form's by a median of 21%, and had the other sign for 6. In the projected form, second variation came within 10% of self-consistent runs for 56 of the 58 of those that had both."}, "notes": ["With so heavy an element, second variation can be a third off a self-consistent result.", "The anisotropy is for 0 K, and includes the dipolar energy. We haven't tested the orbital moments against measurements.", "An element's sites are numbered as they come in the structure.", "The remaining notes are on the crystal's structure and ground state.", "r²SCAN puts the magnetic metals Cr, Fe and Co too low in energy beside many of their compounds, so one that has been made can seem unstable, most of all where that element is among its competing phases.", "r²SCAN can give a metal moments that are too large, or that the real one lacks, and can choose the wrong order."], "caution": "The crystal's structure or ground state is in some doubt; see the notes after the results.", "structure": {"cell": {"a": 3.242, "c": 13.051}, "sites": [["Ta", "2g", 0, 0, 0.1307], ["Ta", "2g", 0, 0, 0.3864], ["Nb", "1c", 0.5, 0.5, 0], ["Nb", "2h", 0.5, 0.5, 0.2568], ["Fe", "1d", 0.5, 0.5, 0.5]], "relaxed_in": "r²SCAN", "starting_structure": "a calculated one from the Alexandria database"}, "values": {"anisotropy_constant_MJ_per_m3": 1.57, "anisotropy_energy_meV_per_magnetic_atom": 1.3, "easy_axis": "c", "direction_is_clear_of_the_k_point_error": true, "spin_magnetisation_T": 0.08, "orbital_moments_μB": {"spins along c": {"Ta2": -0.011, "Nb2": -0.012, "Fe": 0.06}, "spins along a": {"Ta2": -0.023, "Nb2": -0.008, "Fe": 0.065}}}, "ground_state": {"method": "r²SCAN", "program": "dft", "energy_above_hull_meV_per_atom": 41, "magnetic_order": "ferromagnetic", "kind_of_order_is_decided_in_this_method": false}, "notes_on_the_results": {"notes": ["Spin–orbit coupling is added to the collinear state by second variation. In r²SCAN the spin moments within atomic spheres are Ta2 −0.26, Fe 1.89 μB.", "The easy axis is c. Spins at right angles to it, along a, cost 1.34 meV per magnetic atom more, so K = 1.57 MJ/m³, to within about 0.13 from the k-points and how they are summed.", "In meV per magnetic atom, the energy along a less that along c is made of +1.37 from spin–orbit coupling in second variation with smearing, −0.01 from removing the smearing and −0.01 from the dipolar fields between the atoms (without a sample's shape). Half the change in each element's spin–orbit energy is Ta +1.17, Nb −0.06, Fe −0.02. That splits what two elements cause together equally between them, and would add up to the first part if second order were exact.", "Orbital moments are means over a site's atoms, projected on orthogonalised (Löwdin) atomic orbitals, in second variation, and positive where parallel to the atom's spin.", "The anisotropy field 2|K|/M would be 47.7 T and the hardness 17.00, but no field, magnetic hardness or energy product is given as a value where μ₀M is under 0.2 T.", "The dipolar part is summed over the spin density of the run without spin–orbit coupling. It leaves out each atom's field on itself, taking an atom to be all the points that lie nearest to it.", "In its projected form, r²SCAN sees the spin density only along the direction that is being tested, so a tilt of the spins away from that direction has no exchange field.", "The finest k-mesh has 7,776 points. The directions' energies are summed on it by tetrahedra, which have no smearing but converge more slowly with the k-mesh. The density, the spin and orbital moments and the elements' shares have a Gaussian smearing of 0.1 eV. The PAW data and the cutoff, of 561 eV, are the defaults of the DFT code.", "The remaining notes are on the crystal's structure and ground state.", "The magnetic order is undecided, since the lowest states are too close to rank with confidence."]}, "run_times": {"this_property": ["r²SCAN single point (8 atoms, 288 k-points, spin-polarised): 26 s on 4 vCPUs (Intel Xeon).", "NumPy and SciPy, dipolar sum over the spin density: 5 s on 4 vCPUs (Intel Xeon).", "r²SCAN single point with force-theorem magnetic anisotropy, continued from the converged state, 2 runs (8 atoms, 288 k-points, spin-polarised): 2.9 min (2,304-point k-mesh for the non-self-consistent bands) and 6.1 min (7,776-point k-mesh for the non-self-consistent bands) on 4 vCPUs (Intel Xeon).", "Together these used 38 vCPU-minutes."]}}